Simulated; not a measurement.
{"formula": "Ca5Ta4O15", "space_group": "P-3c1", "property": "Bader charges", "method": {"name": "r²SCAN, with Bader's analysis of the density", "program": "our DFT code", "known_error": "In our tests on over 100 crystals, our DFT code's and VASP's mean charges of an element differed by 0.01 e in the median, and by about 0.3 e at most, in perchlorates, where our DFT code's match a calculation with all the electrons."}, "notes": ["Sites are numbered by element in the order of the structure's list, and are given only where an element's atoms differ by 0.05 e or more.", "A Bader charge is not an oxidation state: in a salt it's usually smaller, and in an alloy it also counts how the atoms share the space.", "Our own script averages the atoms' charges, and gives any maximum of the density on a bond between two like atoms of a non-metal or metalloid to those atoms.", "The values leave out spin–orbit coupling.", "The remaining notes are on the crystal's structure and ground state.", "In a wide-gap oxide of Ti, V, Nb, Ta, Mo or W, the gap in r²SCAN is typically 0 to 15% below the measured edge of absorption, by our tests.", "With spin–orbit coupling a gap in r²SCAN is usually too narrow, so it needn't be nearer the real one than the gap without."], "caution": "The crystal's structure or ground state is in some doubt; see the notes after the results.", "structure": {"cell": {"a": 5.484, "c": 23.238}, "sites": [["Ca", "2b", 0, 0, 0], ["Ca", "4d", "1/3", "2/3", 0.1169], ["Ca", "4d", "1/3", "2/3", 0.2685], ["Ta", "4c", 0, 0, 0.1569], ["Ta", "4d", "1/3", "2/3", 0.4475], ["O", "6e", 0.5, 0, 0], ["O", "12g", 0.0734, 0.338, 0.1928], ["O", "12g", 0.0976, 0.3223, 0.9044]], "relaxed_in": "r²SCAN", "starting_structure": "a calculated one from the Materials Project"}, "values": {"mean_charges_e": {"Ca": 1.63, "Ta": 2.99, "O": -1.34}, "charges_of_unlike_sites_e": {"Ta1": 2.96, "Ta2": 3.02}, "mean_basin_volumes_Å3": {"Ca": 12.2, "Ta": 9.0, "O": 13.7}}, "ground_state": {"method": "r²SCAN", "program": "our DFT code", "energy_above_hull_meV_per_atom": 59, "magnetic_order": "none"}, "notes_on_the_results": {"notes": ["The remaining notes are on the crystal's structure and ground state.", "Another structure of this formula, one built by analogy with a form of Sr₅Ta₄O₁₅, in space group P-3c1 too but with its atoms arranged differently, lies 57 meV per atom below the crystal.", "The ground state's band edges weren't searched for again with spin–orbit coupling, so its gap with that may be too wide."]}, "run_times": {"this_property": ["Our DFT code, r²SCAN single point with Bader charges (48 atoms, 98 k-points): 24 s on 16 vCPUs (AMD EPYC)."]}}